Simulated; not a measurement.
{"formula": "WPd3Pt12", "space_group": "P4/mmm", "property": "Bader charges", "method": {"name": "r²SCAN, with Bader's analysis of the density", "program": "our DFT code", "known_error": "In our tests on over 100 crystals, our DFT code's and VASP's mean charges of an element differed by 0.01 e in the median, and by about 0.3 e at most, in perchlorates, where our DFT code's match a calculation with all the electrons."}, "notes": ["Sites are numbered by element in the order of the structure's list, and are given only where an element's atoms differ by 0.05 e or more.", "A Bader charge is not an oxidation state: in a salt it's usually smaller, and in an alloy it also counts how the atoms share the space.", "Our own script averages the atoms' charges, and gives any maximum of the density on a bond between two like atoms of a non-metal or metalloid to those atoms.", "Electrons between the atoms, as in an electride, count as an atom's unless the density has a maximum there.", "The values leave out spin–orbit coupling."], "caution": "The crystal's structure or ground state is in some doubt; see the notes after the results.", "values": {"mean_charges_e": {"W": 1.48, "Pd": 0.16, "Pt": -0.16}, "charges_of_unlike_sites_e": {"Pd1": 0.21, "Pd2": 0.13, "Pt1": -0.37, "Pt2": -0.06, "Pt3": -0.09, "Pt4": -0.27, "Pt5": -0.07}, "mean_basin_volumes_Å3": {"W": 12.2, "Pd": 13.7, "Pt": 15.8}}, "structure": {"cell": {"a": 3.934, "c": 15.698}, "sites": [["W", "1a", 0, 0, 0], ["Pd", "1b", 0, 0, 0.5], ["Pd", "2g", 0, 0, 0.25], ["Pt", "1c", 0.5, 0.5, 0], ["Pt", "1d", 0.5, 0.5, 0.5], ["Pt", "2h", 0.5, 0.5, 0.249], ["Pt", "4i", 0, 0.5, 0.1205], ["Pt", "4i", 0, 0.5, 0.3754]], "relaxed_in": "r²SCAN", "starting_structure": "a calculated one from the Alexandria database"}, "ground_state": {"method": "r²SCAN", "program": "our DFT code", "energy_above_hull_meV_per_atom": 26, "magnetic_order": "ferromagnetic", "kind_of_order_is_decided_in_this_method": false}, "notes_on_the_results": {"notes": ["The remaining notes are on the crystal's structure and ground state.", "The magnetic order is undecided, since the lowest states are too close to rank with confidence. DFT often gives a metal weak moments that the real one lacks, so this one's may not be real.", "The moments vanish in a run with spin–orbit coupling, so the magnetic order that is given may exist only without it."]}, "run_times": {"this_property": ["Our DFT code, r²SCAN single point with Bader charges (16 atoms, 1,152 k-points, spin-polarised): 2.9 min on 16 vCPUs (Intel Xeon)."]}}